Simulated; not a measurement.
{"formula": "Hf4Co3Ir", "space_group": "R-3m", "property": "electric field gradients and quadrupole couplings", "method": {"name": "r²SCAN", "program": "dft", "known_error": "These runs use the DFT code's usual PAW data, as the ground state did."}, "notes": ["The gradients are for atoms at rest. Vzz is the tensor's principal value of largest size. A coupling is the size of eQVzz/h, for the isotope's tabulated quadrupole moment Q (Stone, IAEA, INDC(NDS)-0833, 2021). A site's number counts its element's sites in the structure's order.", "Spin–orbit coupling is left out, which can move the gradients at and beside Hf and Ir. In our tests it moved some heavy elements' by next to nothing, and Bi's in Bi₂Se₃ by over half.", "The gradients are those of the magnetic state, whose order, uneven filling of the orbitals or slight distortion can give a site a gradient or an asymmetry that the structure's symmetry forbids. Where it makes a site's atoms differ, the largest is given. An NQR line leaves out the hyperfine field of that order, which would split it.", "The remaining notes are on the crystal's structure and ground state.", "r²SCAN can give a metal moments that are too large, or that the real one lacks, and can choose the wrong order."], "values": {"sites": {"Hf1": {"Vzz_1e21_V_per_m2": 4.68, "asymmetry": 0.0, "isotope": "177Hf", "quadrupole_coupling_size_MHz": 381, "highest_NQR_line_MHz": 81.7}, "Hf2": {"Vzz_1e21_V_per_m2": -5.62, "asymmetry": 0.0, "isotope": "177Hf", "quadrupole_coupling_size_MHz": 458, "highest_NQR_line_MHz": 98.1}, "Co1": {"Vzz_1e21_V_per_m2": 0.31, "asymmetry": 0.0, "isotope": "59Co", "quadrupole_coupling_size_MHz": 3.1, "highest_NQR_line_MHz": 0.665}, "Co2": {"Vzz_1e21_V_per_m2": 0.0}, "Ir": {"Vzz_1e21_V_per_m2": -2.1, "asymmetry": 0.0, "Vzz_axis": "along c (towards a neighbouring Hf)", "isotope": "191Ir", "quadrupole_coupling_size_MHz": 41.4, "highest_NQR_line_MHz": 20.7}}}, "structure": {"cell": {"a": 4.523, "c": 22.192}, "sites": [["Hf", "6c", 0, 0, 0.1231], ["Hf", "6c", 0, 0, 0.373], ["Co", "3a", 0, 0, 0], ["Co", "6c", 0, 0, 0.2503], ["Ir", "3b", 0, 0, 0.5]], "relaxed_in": "r²SCAN", "starting_structure": "a calculated one from the Alexandria database"}, "ground_state": {"method": "r²SCAN", "program": "dft", "energy_above_hull_meV_per_atom": 0, "magnetic_order": "ferromagnetic"}, "notes_on_the_results": {"notes": ["By Löwdin's projections in the DFT code, Ir's d orbitals hold 7.92 electrons, and dxy + dx²−y² − (dxz + dyz)/2 − dz² is −0.01, with z along the axis of Vzz. These counts move charge from anions to cations, so they compare only between sites with like neighbours, and to about 0.03 electron. A positive imbalance makes Vzz more positive, but uneven p orbitals, which aren't counted, often outweigh it.", "At Co2, Vzz is under 0.005 in size, and is counted as zero.", "The gradient at Ir is less sure than the known error says.", "At Hf1, Hf2 and Co1, a coarser mesh of k-points may change the gradient by up to a quarter, or by 0.04 × 10²¹ V/m² where it is small."]}, "run_times": {"this_property": ["r²SCAN single point with electric field gradients (8 atoms, 2,916 k-points, spin-polarised): 77 s on 16 vCPUs (Intel Xeon).", "r²SCAN single point with electric field gradients on a coarser k-mesh as a check (8 atoms, 1,372 k-points, spin-polarised): 2.5 min on 16 vCPUs (Intel Xeon).", "r²SCAN single point (8 atoms, 864 k-points, spin-polarised): 42 s on 16 vCPUs (AMD EPYC).", "Together these used 71 vCPU-minutes."]}}